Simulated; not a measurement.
{"series": "On α-AlF₃(11-20), one Al atom takes 3 of an anionic ligand in exchange for the surface's halide", "what_changes": "the ligand", "about": "These values are gathered from the members' own records, and the series may have further members that aren't given here. A pair of members is compared in the methods that have both. The methods disagree on it if two put it in opposite orders, each by more than any stated margin, and it's otherwise too close to tell if one is within that margin. Signs are counted likewise. A percentage is null where the mean size is within the margin. Agreement between methods doesn't show that they're right.", "quantities": [{"quantity": "the energy to take up the last ligand from its acid, in eV", "methods_and_checks": ["A model of a step in thermal atomic layer etching. Materials and reagents are varied systematically, so this pair needn't be a known or workable etch. Each value is the energy of its equation's right side less the left, so a large positive one is a very unfavourable step. What isn't in square brackets is a gas. Each gas is the one written molecule, though some would condense or form dimers, as those of Al and Ga do strongly. Plane-wave PAW DFT, with no zero-point terms. Learned potentials proposed the structures, r²SCAN+rVV10 converged them, and any other method is a single point on those. RPBE has no dispersion term, so can put a state that dispersion binds, as it does a large adsorbed molecule, far too high. This sort missed our check against the temperatures at which chlorosilanes and TiCl₄ begin to etch fluoride powders, which tests only an order. Over 17 cases, the energy of an atom's whole removal from one flat face in r²SCAN+rVV10 put 28 of 38 like pairs (74%) in the measured order, where the mark was 75% and chance gives 50%. Those cases rest on seven slabs, and no other ligand or sort of surface was tested. With two or more ligands on the atom, one search alone can miss a far lower form. "], "members": [{"member": "Br", "note": "[Al with 2 Br] + HBr → [Al with 3 Br] + HF. With 2 Br, a ligand is mainly bonded to a neighbouring Al atom. With 3 Br, a ligand is mainly bonded to a neighbouring Al atom. By a learned potential, the surface with 3 Br on its Al atom and 3 F fewer is metastable by about 0.9 eV.", "r²SCAN+rVV10": 0.65, "HSE06-D3(BJ)": 0.43, "rev-vdW-DF2": 0.63, "RPBE": 0.76, "ωB97M-V": 0.58}, {"member": "CH₃", "note": "[Al with 2 CH₃] + CH₄ → [Al with 3 CH₃] + HF. With 3 CH₃, the Al atom has moved 2.2 Å from its site, and is already partly removed. By a learned potential, the surface with 2 CH₃ on its Al atom and 2 F fewer is metastable by about 1.5 eV.", "r²SCAN+rVV10": 2.67, "HSE06-D3(BJ)": 2.47, "rev-vdW-DF2": 2.54, "RPBE": 2.65, "ωB97M-V": 2.59}, {"member": "Cl", "note": "No reliable value was found."}, {"member": "C₂H₅", "note": "[Al with 2 C₂H₅] + C₂H₆ → [Al with 3 C₂H₅] + HF. By a learned potential, the surface with 3 C₂H₅ on its Al atom and 3 F fewer is metastable by about 1.8 eV.", "r²SCAN+rVV10": 2.71, "HSE06-D3(BJ)": 2.56, "rev-vdW-DF2": 2.58, "RPBE": 2.84, "ωB97M-V": 2.62}, {"member": "H", "note": "[Al with 2 H] + H₂ → [Al with 3 H] + HF. With 3 H, 1 H lies under the surface, and no way there was calculated. So that state's energy isn't that of binding on top. By a learned potential, the surface with 3 H on its Al atom and 3 F fewer is metastable by about 0.6 eV.", "r²SCAN+rVV10": 2.34, "HSE06-D3(BJ)": 2.06, "rev-vdW-DF2": 2.14, "RPBE": 1.85, "ωB97M-V": 2.25}, {"member": "HCOO", "note": "[Al with 2 HCOO] + HCOOH → [Al with 3 HCOO] + HF. By a learned potential, the surface with 3 HCOO on its Al atom and 3 F fewer is metastable by about 0.3 eV.", "r²SCAN+rVV10": -0.16, "HSE06-D3(BJ)": -0.13, "rev-vdW-DF2": -0.05, "RPBE": 0.4, "ωB97M-V": -0.18}, {"member": "I", "note": "[Al with 2 I] + HI → [Al with 3 I] + HF. With 2 I, a ligand is mainly bonded to a neighbouring Al atom. With 3 I, a ligand is mainly bonded to a neighbouring Al atom. By a learned potential, the surface with 3 I on its Al atom and 3 F fewer is metastable by about 1.3 eV.", "r²SCAN+rVV10": 0.78, "HSE06-D3(BJ)": 0.47, "rev-vdW-DF2": 0.75, "RPBE": 0.95, "ωB97M-V": 0.68}, {"member": "Me₂amd", "note": "[Al with 2 Me₂amd] + H(Me₂amd) → [Al with 3 Me₂amd] + HF. Me₂amd is N,N'-dimethylacetamidinate. By a learned potential, the surface with 3 Me₂amd on its Al atom and 3 F fewer is metastable by about 1.8 eV.", "r²SCAN+rVV10": 1.57, "HSE06-D3(BJ)": 1.67, "rev-vdW-DF2": 1.66, "RPBE": 3.19, "ωB97M-V": 1.41}, {"member": "NMe₂", "note": "[Al with 2 NMe₂] + HNMe₂ → [Al with 3 NMe₂] + HF. NMe₂ is dimethylamide. By a learned potential, the surface with 3 NMe₂ on its Al atom and 3 F fewer is metastable by about 1.1 eV.", "r²SCAN+rVV10": 2.29, "HSE06-D3(BJ)": 2.1, "rev-vdW-DF2": 2.13, "RPBE": 2.42, "ωB97M-V": 2.19}, {"member": "acac", "note": "[Al with 2 acac] + Hacac → [Al with 3 acac] + HF. acac is acetylacetonate. By a learned potential, the surface with 3 acac on its Al atom and 3 F fewer is metastable by about 1.5 eV.", "r²SCAN+rVV10": 0.33, "HSE06-D3(BJ)": 0.5, "rev-vdW-DF2": 0.52, "RPBE": 1.99, "ωB97M-V": 0.19}, {"member": "hfac", "note": "[Al with 2 hfac] + Hhfac → [Al with 3 hfac] + HF. hfac is hexafluoroacetylacetonate. By a learned potential, the surface with 3 hfac on its Al atom and 3 F fewer is metastable by about 2.4 eV.", "r²SCAN+rVV10": 1.01, "HSE06-D3(BJ)": 1.59, "rev-vdW-DF2": 1.36, "RPBE": 3.22, "ωB97M-V": 0.97}], "agreement": {"margin": 0.03, "all methods but RPBE": {"on_each_member's_sign": {"agree": 10, "disagree": 0}, "on_each_pair's_order": {"agree": 41, "disagree": 2, "too_close_to_tell": 2}}, "all methods": {"on_each_member's_sign": {"agree": 9, "disagree": 1}, "on_each_pair's_order": {"agree": 31, "disagree": 12, "too_close_to_tell": 2}}, "HSE06-D3(BJ) against r²SCAN+rVV10": {"on_each_member's_sign": {"agree": 10, "disagree": 0}, "on_each_pair's_order": {"agree": 42, "disagree": 2, "too_close_to_tell": 1}, "mean_difference": -0.047, "mean_absolute_difference_as_percent_of_the_mean_size": 15.4, "mean_absolute_difference_in_changes_between_members_as_percent_of_their_mean_size": 24.2}, "rev-vdW-DF2 against r²SCAN+rVV10": {"on_each_member's_sign": {"agree": 10, "disagree": 0}, "on_each_pair's_order": {"agree": 44, "disagree": 0, "too_close_to_tell": 1}, "mean_difference": 0.007, "mean_absolute_difference_as_percent_of_the_mean_size": 9.7, "mean_absolute_difference_in_changes_between_members_as_percent_of_their_mean_size": 16.6}, "ωB97M-V against r²SCAN+rVV10": {"on_each_member's_sign": {"agree": 10, "disagree": 0}, "on_each_pair's_order": {"agree": 44, "disagree": 0, "too_close_to_tell": 1}, "mean_difference": -0.089, "mean_absolute_difference_as_percent_of_the_mean_size": 6.1, "mean_absolute_difference_in_changes_between_members_as_percent_of_their_mean_size": 3.9}, "RPBE against r²SCAN+rVV10": {"on_each_member's_sign": {"agree": 9, "disagree": 1}, "on_each_pair's_order": {"agree": 32, "disagree": 12, "too_close_to_tell": 1}, "mean_difference": 0.608, "mean_absolute_difference_as_percent_of_the_mean_size": 48.9, "mean_absolute_difference_in_changes_between_members_as_percent_of_their_mean_size": 80.6}}}, {"quantity": "the energy for the atom to leave with its ligands, in eV", "methods_and_checks": ["A model of a step in thermal atomic layer etching. Materials and reagents are varied systematically, so this pair needn't be a known or workable etch. Each value is the energy of its equation's right side less the left, so a large positive one is a very unfavourable step. What isn't in square brackets is a gas. Each gas is the one written molecule, though some would condense or form dimers, as those of Al and Ga do strongly. Plane-wave PAW DFT, with no zero-point terms. Learned potentials proposed the structures, r²SCAN+rVV10 converged them, and any other method is a single point on those. RPBE has no dispersion term, so can put a state that dispersion binds, as it does a large adsorbed molecule, far too high. This sort missed our check against the temperatures at which chlorosilanes and TiCl₄ begin to etch fluoride powders, which tests only an order. Over 17 cases, the energy of an atom's whole removal from one flat face in r²SCAN+rVV10 put 28 of 38 like pairs (74%) in the measured order, where the mark was 75% and chance gives 50%. Those cases rest on seven slabs, and no other ligand or sort of surface was tested. With two or more ligands on the atom, one search alone can miss a far lower form. "], "members": [{"member": "Br", "note": "[Al with 3 Br] → [vacancy] + AlBr₃. With 3 Br, a ligand is mainly bonded to a neighbouring Al atom. By a learned potential, the surface with 3 Br on its Al atom and 3 F fewer is metastable by about 0.9 eV. In r²SCAN+rVV10 the vacancy can heal by 0.9 eV.", "r²SCAN+rVV10": 3.24, "HSE06-D3(BJ)": 3.03, "rev-vdW-DF2": 2.52, "RPBE": 0.59, "ωB97M-V": 3.14}, {"member": "CH₃", "note": "[Al with 3 CH₃] → [vacancy] + Al(CH₃)₃. With 3 CH₃, the Al atom has moved 2.2 Å from its site, and is already partly removed. By a learned potential, the surface with 3 CH₃ on its Al atom and 3 F fewer is metastable by about 1.2 eV. In r²SCAN+rVV10 the vacancy can heal by 0.9 eV.", "r²SCAN+rVV10": 2.24, "HSE06-D3(BJ)": 1.99, "rev-vdW-DF2": 1.72, "RPBE": 0.16, "ωB97M-V": 2.12}, {"member": "Cl", "note": "No reliable value was found."}, {"member": "C₂H₅", "note": "[Al with 3 C₂H₅] → [vacancy] + Al(C₂H₅)₃. By a learned potential, the surface with 3 C₂H₅ on its Al atom and 3 F fewer is metastable by about 1.8 eV. In r²SCAN+rVV10 the vacancy can heal by 0.9 eV.", "r²SCAN+rVV10": 2.48, "HSE06-D3(BJ)": 2.18, "rev-vdW-DF2": 1.89, "RPBE": -0.15, "ωB97M-V": 2.38}, {"member": "H", "note": "[Al with 3 H] → [vacancy] + AlH₃. With 3 H, 1 H lies under the surface, and no way there was calculated. So that state's energy isn't that of binding on top. By a learned potential, the surface with 3 H on its Al atom and 3 F fewer is metastable by about 0.6 eV. In r²SCAN+rVV10 the vacancy can heal by 0.9 eV.", "r²SCAN+rVV10": 3.12, "HSE06-D3(BJ)": 2.99, "rev-vdW-DF2": 2.7, "RPBE": 1.81, "ωB97M-V": 2.91}, {"member": "HCOO", "note": "[Al with 3 HCOO] → [vacancy] + Al(HCOO)₃. By a learned potential, the surface with 3 HCOO on its Al atom and 3 F fewer is metastable by about 0.3 eV. In r²SCAN+rVV10 the vacancy can heal by 0.9 eV.", "r²SCAN+rVV10": 6.23, "HSE06-D3(BJ)": 5.77, "rev-vdW-DF2": 5.3, "RPBE": 2.95, "ωB97M-V": 6.1}, {"member": "I", "note": "[Al with 3 I] → [vacancy] + AlI₃. With 3 I, a ligand is mainly bonded to a neighbouring Al atom. By a learned potential, the surface with 3 I on its Al atom and 3 F fewer is metastable by about 1.3 eV. In r²SCAN+rVV10 the vacancy can heal by 0.9 eV.", "r²SCAN+rVV10": 3.17, "HSE06-D3(BJ)": 3.08, "rev-vdW-DF2": 2.45, "RPBE": 0.29, "ωB97M-V": 3.13}, {"member": "Me₂amd", "note": "[Al with 3 Me₂amd] → [vacancy] + Al(Me₂amd)₃. By a learned potential, the surface with 3 Me₂amd on its Al atom and 3 F fewer is metastable by about 1.8 eV. In r²SCAN+rVV10 the vacancy can heal by 0.9 eV.", "r²SCAN+rVV10": 4.97, "HSE06-D3(BJ)": 4.27, "rev-vdW-DF2": 3.85, "RPBE": -0.61, "ωB97M-V": 5.03}, {"member": "NMe₂", "note": "[Al with 3 NMe₂] → [vacancy] + Al(NMe₂)₃. By a learned potential, the surface with 3 NMe₂ on its Al atom and 3 F fewer is metastable by about 1.1 eV. In r²SCAN+rVV10 the vacancy can heal by 0.9 eV.", "r²SCAN+rVV10": 3.5, "HSE06-D3(BJ)": 3.17, "rev-vdW-DF2": 2.84, "RPBE": 0.34, "ωB97M-V": 3.46}, {"member": "acac", "note": "[Al with 3 acac] → [vacancy] + Al(acac)₃. By a learned potential, the surface with 3 acac on its Al atom and 3 F fewer is metastable by about 1.5 eV. In r²SCAN+rVV10 the vacancy can heal by 0.9 eV.", "r²SCAN+rVV10": 4.61, "HSE06-D3(BJ)": 4.09, "rev-vdW-DF2": 3.61, "RPBE": -0.22, "ωB97M-V": 4.58}, {"member": "hfac", "note": "[Al with 3 hfac] → [vacancy] + Al(hfac)₃. By a learned potential, the surface with 3 hfac on its Al atom and 3 F fewer is metastable by about 2.4 eV. In r²SCAN+rVV10 the vacancy can heal by 0.9 eV.", "r²SCAN+rVV10": 3.62, "HSE06-D3(BJ)": 2.36, "rev-vdW-DF2": 2.25, "RPBE": -2.41, "ωB97M-V": 3.42}], "agreement": {"margin": 0.03, "all methods but RPBE": {"on_each_member's_sign": {"agree": 10, "disagree": 0}, "on_each_pair's_order": {"agree": 38, "disagree": 7}}, "all methods": {"on_each_member's_sign": {"agree": 6, "disagree": 4}, "on_each_pair's_order": {"agree": 20, "disagree": 25}}, "HSE06-D3(BJ) against r²SCAN+rVV10": {"on_each_member's_sign": {"agree": 10, "disagree": 0}, "on_each_pair's_order": {"agree": 40, "disagree": 5}, "mean_difference": -0.425, "mean_absolute_difference_as_percent_of_the_mean_size": 11.4, "mean_absolute_difference_in_changes_between_members_as_percent_of_their_mean_size": 26.8}, "rev-vdW-DF2 against r²SCAN+rVV10": {"on_each_member's_sign": {"agree": 10, "disagree": 0}, "on_each_pair's_order": {"agree": 39, "disagree": 6}, "mean_difference": -0.805, "mean_absolute_difference_as_percent_of_the_mean_size": 21.7, "mean_absolute_difference_in_changes_between_members_as_percent_of_their_mean_size": 25.0}, "ωB97M-V against r²SCAN+rVV10": {"on_each_member's_sign": {"agree": 10, "disagree": 0}, "on_each_pair's_order": {"agree": 43, "disagree": 1, "too_close_to_tell": 1}, "mean_difference": -0.091, "mean_absolute_difference_as_percent_of_the_mean_size": 2.8, "mean_absolute_difference_in_changes_between_members_as_percent_of_their_mean_size": 6.9}, "RPBE against r²SCAN+rVV10": {"on_each_member's_sign": {"agree": 6, "disagree": 4}, "on_each_pair's_order": {"agree": 21, "disagree": 24}, "mean_difference": -3.44, "mean_absolute_difference_as_percent_of_the_mean_size": 92.6, "mean_absolute_difference_in_changes_between_members_as_percent_of_their_mean_size": 128.4}}}, {"quantity": "the energy of the whole removal from this site, in eV", "methods_and_checks": ["A model of a step in thermal atomic layer etching. Materials and reagents are varied systematically, so this pair needn't be a known or workable etch. Each value is the energy of its equation's right side less the left, so a large positive one is a very unfavourable step. What isn't in square brackets is a gas. Each gas is the one written molecule, though some would condense or form dimers, as those of Al and Ga do strongly. Plane-wave PAW DFT, with no zero-point terms. Learned potentials proposed the structures, r²SCAN+rVV10 converged them, and any other method is a single point on those. RPBE has no dispersion term, so can put a state that dispersion binds, as it does a large adsorbed molecule, far too high. This sort missed our check against the temperatures at which chlorosilanes and TiCl₄ begin to etch fluoride powders, which tests only an order. Over 17 cases, the energy of an atom's whole removal from one flat face in r²SCAN+rVV10 put 28 of 38 like pairs (74%) in the measured order, where the mark was 75% and chance gives 50%. Those cases rest on seven slabs, and no other ligand or sort of surface was tested. With two or more ligands on the atom, one search alone can miss a far lower form. "], "members": [{"member": "Br", "note": "[surface] + 3 HBr → [vacancy] + AlBr₃ + 3 HF. In r²SCAN+rVV10 the vacancy can heal by 0.9 eV.", "r²SCAN+rVV10": 4.95, "HSE06-D3(BJ)": 4.3, "rev-vdW-DF2": 4.25, "RPBE": 2.83, "ωB97M-V": 4.71}, {"member": "CH₃", "note": "[surface] + 3 CH₄ → [vacancy] + Al(CH₃)₃ + 3 HF. In r²SCAN+rVV10 the vacancy can heal by 0.9 eV.", "r²SCAN+rVV10": 10.25, "HSE06-D3(BJ)": 9.48, "rev-vdW-DF2": 9.25, "RPBE": 7.84, "ωB97M-V": 9.84}, {"member": "Cl", "note": "[surface] + 3 HCl → [vacancy] + AlCl₃ + 3 HF. In r²SCAN+rVV10 the vacancy can heal by 0.9 eV.", "r²SCAN+rVV10": 4.95, "HSE06-D3(BJ)": 4.38, "rev-vdW-DF2": 4.24, "RPBE": 2.85, "ωB97M-V": 4.71}, {"member": "C₂H₅", "note": "[surface] + 3 C₂H₆ → [vacancy] + Al(C₂H₅)₃ + 3 HF. In r²SCAN+rVV10 the vacancy can heal by 0.9 eV.", "r²SCAN+rVV10": 10.55, "HSE06-D3(BJ)": 9.78, "rev-vdW-DF2": 9.51, "RPBE": 8.23, "ωB97M-V": 10.13}, {"member": "H", "note": "[surface] + 3 H₂ → [vacancy] + AlH₃ + 3 HF. In r²SCAN+rVV10 the vacancy can heal by 0.9 eV.", "r²SCAN+rVV10": 9.62, "HSE06-D3(BJ)": 8.72, "rev-vdW-DF2": 8.63, "RPBE": 7.03, "ωB97M-V": 9.11}, {"member": "HCOO", "note": "[surface] + 3 HCOOH → [vacancy] + Al(HCOO)₃ + 3 HF. In r²SCAN+rVV10 the vacancy can heal by 0.9 eV.", "r²SCAN+rVV10": 4.07, "HSE06-D3(BJ)": 3.75, "rev-vdW-DF2": 3.54, "RPBE": 2.61, "ωB97M-V": 3.87}, {"member": "I", "note": "[surface] + 3 HI → [vacancy] + AlI₃ + 3 HF. In r²SCAN+rVV10 the vacancy can heal by 0.9 eV.", "r²SCAN+rVV10": 5.24, "HSE06-D3(BJ)": 4.47, "rev-vdW-DF2": 4.53, "RPBE": 3.06, "ωB97M-V": 5.02}, {"member": "Me₂amd", "note": "[surface] + 3 H(Me₂amd) → [vacancy] + Al(Me₂amd)₃ + 3 HF. In r²SCAN+rVV10 the vacancy can heal by 0.9 eV.", "r²SCAN+rVV10": 5.22, "HSE06-D3(BJ)": 4.64, "rev-vdW-DF2": 4.45, "RPBE": 3.79, "ωB97M-V": 5.0}, {"member": "NMe₂", "note": "[surface] + 3 HNMe₂ → [vacancy] + Al(NMe₂)₃ + 3 HF. In r²SCAN+rVV10 the vacancy can heal by 0.9 eV.", "r²SCAN+rVV10": 7.46, "HSE06-D3(BJ)": 6.89, "rev-vdW-DF2": 6.54, "RPBE": 5.63, "ωB97M-V": 7.14}, {"member": "acac", "note": "[surface] + 3 Hacac → [vacancy] + Al(acac)₃ + 3 HF. In r²SCAN+rVV10 the vacancy can heal by 0.9 eV.", "r²SCAN+rVV10": 3.06, "HSE06-D3(BJ)": 2.74, "rev-vdW-DF2": 2.62, "RPBE": 2.03, "ωB97M-V": 2.72}, {"member": "hfac", "note": "[surface] + 3 Hhfac → [vacancy] + Al(hfac)₃ + 3 HF. In r²SCAN+rVV10 the vacancy can heal by 0.9 eV.", "r²SCAN+rVV10": 2.73, "HSE06-D3(BJ)": 2.44, "rev-vdW-DF2": 2.3, "RPBE": 1.78, "ωB97M-V": 2.47}], "agreement": {"margin": 0.03, "all methods but RPBE": {"on_each_member's_sign": {"agree": 11, "disagree": 0}, "on_each_pair's_order": {"agree": 53, "disagree": 1, "too_close_to_tell": 1}}, "all methods": {"on_each_member's_sign": {"agree": 11, "disagree": 0}, "on_each_pair's_order": {"agree": 53, "disagree": 1, "too_close_to_tell": 1}}, "HSE06-D3(BJ) against r²SCAN+rVV10": {"on_each_member's_sign": {"agree": 11, "disagree": 0}, "on_each_pair's_order": {"agree": 53, "disagree": 0, "too_close_to_tell": 2}, "mean_difference": -0.592, "mean_absolute_difference_as_percent_of_the_mean_size": 9.6, "mean_absolute_difference_in_changes_between_members_as_percent_of_their_mean_size": 7.4}, "rev-vdW-DF2 against r²SCAN+rVV10": {"on_each_member's_sign": {"agree": 11, "disagree": 0}, "on_each_pair's_order": {"agree": 53, "disagree": 0, "too_close_to_tell": 2}, "mean_difference": -0.749, "mean_absolute_difference_as_percent_of_the_mean_size": 12.1, "mean_absolute_difference_in_changes_between_members_as_percent_of_their_mean_size": 8.0}, "ωB97M-V against r²SCAN+rVV10": {"on_each_member's_sign": {"agree": 11, "disagree": 0}, "on_each_pair's_order": {"agree": 53, "disagree": 0, "too_close_to_tell": 2}, "mean_difference": -0.307, "mean_absolute_difference_as_percent_of_the_mean_size": 5.0, "mean_absolute_difference_in_changes_between_members_as_percent_of_their_mean_size": 3.6}, "RPBE against r²SCAN+rVV10": {"on_each_member's_sign": {"agree": 11, "disagree": 0}, "on_each_pair's_order": {"agree": 53, "disagree": 0, "too_close_to_tell": 2}, "mean_difference": -1.86, "mean_absolute_difference_as_percent_of_the_mean_size": 30.0, "mean_absolute_difference_in_changes_between_members_as_percent_of_their_mean_size": 20.2}}}, {"quantity": "the energy of the whole removal from the bulk crystal, in eV", "methods_and_checks": ["A model of a step in thermal atomic layer etching. Materials and reagents are varied systematically, so this pair needn't be a known or workable etch. Each value is the energy of its equation's right side less the left, so a large positive one is a very unfavourable step. What isn't in square brackets is a gas. Each gas is the one written molecule, though some would condense or form dimers, as those of Al and Ga do strongly. Plane-wave PAW DFT, with no zero-point terms. Learned potentials proposed the structures, r²SCAN+rVV10 converged them, and any other method is a single point on those. RPBE has no dispersion term, so can put a state that dispersion binds, as it does a large adsorbed molecule, far too high. This sort missed our check against the temperatures at which chlorosilanes and TiCl₄ begin to etch fluoride powders, which tests only an order. Over 17 cases, the energy of an atom's whole removal from one flat face in r²SCAN+rVV10 put 28 of 38 like pairs (74%) in the measured order, where the mark was 75% and chance gives 50%. Those cases rest on seven slabs, and no other ligand or sort of surface was tested. With two or more ligands on the atom, one search alone can miss a far lower form. "], "members": [{"member": "Br", "note": "[Al's share of the crystal] + 3 HBr → AlBr₃ + 3 HF.", "r²SCAN+rVV10": 4.1, "HSE06-D3(BJ)": 3.52, "rev-vdW-DF2": 3.56, "RPBE": 2.4, "ωB97M-V": 3.91}, {"member": "CH₃", "note": "[Al's share of the crystal] + 3 CH₄ → Al(CH₃)₃ + 3 HF.", "r²SCAN+rVV10": 9.4, "HSE06-D3(BJ)": 8.71, "rev-vdW-DF2": 8.56, "RPBE": 7.42, "ωB97M-V": 9.04}, {"member": "Cl", "note": "[Al's share of the crystal] + 3 HCl → AlCl₃ + 3 HF.", "r²SCAN+rVV10": 4.1, "HSE06-D3(BJ)": 3.6, "rev-vdW-DF2": 3.55, "RPBE": 2.43, "ωB97M-V": 3.91}, {"member": "C₂H₅", "note": "[Al's share of the crystal] + 3 C₂H₆ → Al(C₂H₅)₃ + 3 HF.", "r²SCAN+rVV10": 9.7, "HSE06-D3(BJ)": 9.01, "rev-vdW-DF2": 8.82, "RPBE": 7.81, "ωB97M-V": 9.33}, {"member": "H", "note": "[Al's share of the crystal] + 3 H₂ → AlH₃ + 3 HF.", "r²SCAN+rVV10": 8.78, "HSE06-D3(BJ)": 7.95, "rev-vdW-DF2": 7.94, "RPBE": 6.61, "ωB97M-V": 8.31}, {"member": "HCOO", "note": "[Al's share of the crystal] + 3 HCOOH → Al(HCOO)₃ + 3 HF.", "r²SCAN+rVV10": 3.22, "HSE06-D3(BJ)": 2.98, "rev-vdW-DF2": 2.85, "RPBE": 2.19, "ωB97M-V": 3.07}, {"member": "I", "note": "[Al's share of the crystal] + 3 HI → AlI₃ + 3 HF.", "r²SCAN+rVV10": 4.39, "HSE06-D3(BJ)": 3.7, "rev-vdW-DF2": 3.84, "RPBE": 2.64, "ωB97M-V": 4.22}, {"member": "Me₂amd", "note": "[Al's share of the crystal] + 3 H(Me₂amd) → Al(Me₂amd)₃ + 3 HF.", "r²SCAN+rVV10": 4.37, "HSE06-D3(BJ)": 3.87, "rev-vdW-DF2": 3.76, "RPBE": 3.36, "ωB97M-V": 4.2}, {"member": "NMe₂", "note": "[Al's share of the crystal] + 3 HNMe₂ → Al(NMe₂)₃ + 3 HF.", "r²SCAN+rVV10": 6.61, "HSE06-D3(BJ)": 6.12, "rev-vdW-DF2": 5.85, "RPBE": 5.2, "ωB97M-V": 6.34}, {"member": "acac", "note": "[Al's share of the crystal] + 3 Hacac → Al(acac)₃ + 3 HF.", "r²SCAN+rVV10": 2.22, "HSE06-D3(BJ)": 1.96, "rev-vdW-DF2": 1.93, "RPBE": 1.61, "ωB97M-V": 1.91}, {"member": "hfac", "note": "[Al's share of the crystal] + 3 Hhfac → Al(hfac)₃ + 3 HF.", "r²SCAN+rVV10": 1.88, "HSE06-D3(BJ)": 1.67, "rev-vdW-DF2": 1.61, "RPBE": 1.35, "ωB97M-V": 1.67}], "agreement": {"margin": 0.03, "all methods but RPBE": {"on_each_member's_sign": {"agree": 11, "disagree": 0}, "on_each_pair's_order": {"agree": 53, "disagree": 1, "too_close_to_tell": 1}}, "all methods": {"on_each_member's_sign": {"agree": 11, "disagree": 0}, "on_each_pair's_order": {"agree": 53, "disagree": 1, "too_close_to_tell": 1}}, "HSE06-D3(BJ) against r²SCAN+rVV10": {"on_each_member's_sign": {"agree": 11, "disagree": 0}, "on_each_pair's_order": {"agree": 53, "disagree": 0, "too_close_to_tell": 2}, "mean_difference": -0.516, "mean_absolute_difference_as_percent_of_the_mean_size": 9.7, "mean_absolute_difference_in_changes_between_members_as_percent_of_their_mean_size": 7.4}, "rev-vdW-DF2 against r²SCAN+rVV10": {"on_each_member's_sign": {"agree": 11, "disagree": 0}, "on_each_pair's_order": {"agree": 53, "disagree": 0, "too_close_to_tell": 2}, "mean_difference": -0.591, "mean_absolute_difference_as_percent_of_the_mean_size": 11.1, "mean_absolute_difference_in_changes_between_members_as_percent_of_their_mean_size": 8.0}, "ωB97M-V against r²SCAN+rVV10": {"on_each_member's_sign": {"agree": 11, "disagree": 0}, "on_each_pair's_order": {"agree": 53, "disagree": 0, "too_close_to_tell": 2}, "mean_difference": -0.26, "mean_absolute_difference_as_percent_of_the_mean_size": 4.9, "mean_absolute_difference_in_changes_between_members_as_percent_of_their_mean_size": 3.7}, "RPBE against r²SCAN+rVV10": {"on_each_member's_sign": {"agree": 11, "disagree": 0}, "on_each_pair's_order": {"agree": 53, "disagree": 0, "too_close_to_tell": 2}, "mean_difference": -1.43, "mean_absolute_difference_as_percent_of_the_mean_size": 26.8, "mean_absolute_difference_in_changes_between_members_as_percent_of_their_mean_size": 20.1}}}]}